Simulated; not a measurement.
{"formula": "LaMg2GaN", "space_group": "Cmcm", "property": "orbital make-up of the electronic states", "method": {"name": "r²SCAN, with Löwdin's projections of the states", "program": "our DFT code", "known_error": "In our tests on 61 crystals, our DFT code and VASP agreed within 0.05 eV on a centre and 1 point on a share nine times in ten, but another choice of orbitals often changes a share by 10 to 60% of itself, and typically moves a centre by 0.1 eV, or by 0.3 for an early metal's d and 0.7 for a metal's p."}, "notes": ["Our DFT code projects the states on free atoms' orbitals, made orthogonal by Löwdin's method, and our own script averages over energy, so counts and shares are approximate.", "A shell's centre is the mean energy of the middle 80% of its filled states, over all its element's atoms, and its marks are the means around their 10% and 90% points. Its count includes its share of the bonds, so a formally empty shell has one too.", "What a shell has below the lowest energy that is counted, as in the 2s bands of N, O and F, is left out, so its count can be short.", "Energies are from the Fermi level, and states are counted down to −12 eV, or −17 for Ga 4s. A shell may have gaps between its marks, so its centre is a mean and needn't be a level. Weight in a distant band can pull a mark far out, and the centre too.", "Densities of states are of both spins, and are converged to about 5%, except beside narrow peaks and in dips. Those at the Fermi level are averaged over about 0.1 eV, so beside a steep edge they take in its tail.", "The rest of the states lies in shells that aren't named, such as most elements' outer s, or in no orbital, as between the atoms. Most metals' empty p shells aren't projected on, so their neighbours' counts and shares take in part of that weight.", "The d shell of La is wide enough to take in part of the neighbours' states, so its weight in the filled states and at the Fermi level can be too high.", "The f shell of La is empty in the free atom, so its count is mixed in from other states, and its weight in the filled states and at the Fermi level depends much on the projection."], "structure": {"cell": {"a": 3.694, "b": 13.14, "c": 7.853}, "sites": [["La", "4c", 0, 0.4682, 0.25], ["Mg", "8f", 0, 0.1543, 0.0477], ["Ga", "4c", 0, 0.7443, 0.25], ["N", "4a", 0, 0, 0]], "relaxed_in": "r²SCAN", "starting_structure": "a calculated one from the Alexandria database"}, "values": {"filled_shells": {"La 5d": {"electrons_per_atom": 1.8, "centre_eV": -2.65, "lower_mark_eV": -5.1, "upper_mark_eV": -0.8}, "La 4f": {"electrons_per_atom": 0.2, "centre_eV": -1.94, "lower_mark_eV": -3.7, "upper_mark_eV": -0.4}, "Ga 4s": {"electrons_per_atom": 1.5, "centre_eV": -6.35, "lower_mark_eV": -7.9, "upper_mark_eV": -2.7}, "Ga 4p": {"electrons_per_atom": 3.3, "centre_eV": -1.85, "lower_mark_eV": -4.3, "upper_mark_eV": -0.5}, "N 2p": {"electrons_per_atom": 4.4, "centre_eV": -2.9, "lower_mark_eV": -4.2, "upper_mark_eV": -1.7}}, "states_at_the_fermi_level_per_eV_per_atom": 0.19, "mean_states_per_eV_per_atom_in_ranges_from_the_fermi_level": {"−1.5 to 0 eV": 0.37, "−0.3 to 0 eV": 0.2, "0 to 0.3 eV": 0.19, "0 to 1.5 eV": 0.31}, "shares_at_the_fermi_level_percent": {"Ga 4p": 51, "La 5d": 28, "La 4f": 4, "N 2p": 4, "Ga 4s": 3, "the rest": 11}, "states_at_the_fermi_level_per_eV_per_atom_of_its_element": {"La 5d": 0.26, "La 4f": 0.038, "Ga 4s": 0.026, "Ga 4p": 0.47, "N 2p": 0.035}}, "ground_state": {"method": "r²SCAN", "program": "our DFT code", "energy_above_hull_meV_per_atom": 84, "magnetic_order": "none"}, "notes_on_the_results": {"notes": ["Within 1.5 eV of the Fermi level the density of states, per eV and atom and averaged over about 0.1 eV, is highest (0.55) at the upper end of that range. Within 1.5 eV of the Fermi level it is lowest (0.17) at +0.45 eV."]}, "run_times": {"this_property": ["Our DFT code, r²SCAN single point with density of states (10 atoms, 500 k-points, 2,916-point k-mesh for the density of states): 38 s on 16 vCPUs (AMD EPYC)."]}}